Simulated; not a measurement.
{"formula": "NH4Cl·NH3", "space_group": "Pca2_1", "property": "spin–orbit splittings at the band edges", "method": {"name": "r²SCAN with spin–orbit coupling", "program": "dft", "known_error": "In our tests on 11 semiconductors with no atom heavier than tellurium, r²SCAN's split-off energies were typically 5% under the measured ones (in Carrier and Wei, arXiv:cond-mat/0403409), while its gaps are usually too narrow, and its spin splittings have had only one test against measurement (Sakano et al., arXiv:1205.3005)."}, "notes": ["The bands, and so the gap, were made self-consistent with spin–orbit coupling, with no atom moved.", "Coordinates of k are in the reciprocal axes of the conventional cell.", "The remaining notes are on the crystal's structure and ground state.", "In a crystal of molecules, the gap in r²SCAN+rVV10 was typically 35 to 45% narrower than by G₀W₀ in our tests."], "caution": "The crystal's structure or ground state is in some doubt; see the notes after the results.", "values": {"r²SCAN_gap_without_the_coupling_eV": 5.37, "r²SCAN_gap_with_the_coupling_eV": 5.36, "valence_top_at": "near k = (0.04, 0.29, 0.5)", "conduction_bottom_at": "Γ", "valence_spin_splitting_meV": 15, "conduction_spin_splitting_meV": 0, "conduction_spin_splitting_coefficient_α_eV_Å": "under 0.05"}, "structure": {"cell": {"a": 9.318, "b": 6.128, "c": 8.767}, "sites": [["N", "4a", 0.1779, 0.0484, 0], ["N", "4a", 0.1815, 0.4189, 0.4028], ["H", "4a", 0.0887, 0.0934, 0.0594], ["H", "4a", 0.0926, 0.3812, 0.3379], ["H", "4a", 0.1451, 0.9534, 0.9112], ["H", "4a", 0.1497, 0.5087, 0.4963], ["H", "4a", 0.2381, 0.9515, 0.0694], ["H", "4a", 0.2511, 0.5112, 0.338], ["H", "4a", 0.2349, 0.2713, 0.4403], ["Cl", "4a", 0.0962, 0.7014, 0.7001]], "relaxed_in": "r²SCAN+rVV10", "starting_structure": "a calculated one from the Open Quantum Materials Database"}, "ground_state": {"method": "r²SCAN+rVV10", "program": "dft", "energy_above_hull_meV_per_atom": 10, "magnetic_order": "none"}, "notes_on_the_results": {"notes": ["Without the coupling, neither edge is a threefold level that lies clear of the other bands, so no split-off energy is given.", "Spins at the valence edge: the next level's spin isn't opposed to the edge's. The edge and the nearest level with an opposed spin lie 15 meV apart. The edge is a valley away from the k-points at which time reversal makes them meet, so it has no linear coefficient.", "Spins at the conduction edge: the band's two branches lie within 1 meV of each other. Near Γ they have no splitting that is linear in k, or one with a coefficient under 0.05 eV Å.", "The remaining notes are on the crystal's structure and ground state.", "The crystal's relaxation moved far from the starting structure."]}, "run_times": {"this_property": ["r²SCAN single point (40 atoms, 24 k-points): 31 s on 4 vCPUs (Intel Xeon).", "r²SCAN single point (40 atoms, 72 k-points): 12 s on 16 vCPUs (Intel Xeon).", "r²SCAN single point with band energies, 2 runs (40 atoms, 24 k-points): 11 s (bands at 30 k-points) and 30 s (bands at 58 k-points) on 16 vCPUs (Intel Xeon).", "r²SCAN+SOC single point with band energies (40 atoms, 24 k-points, with a search for the band edges over many further k-points): 2.0 min on 16 vCPUs (Intel Xeon).", "Together these used 48 vCPU-minutes."]}}